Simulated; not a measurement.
{"case": "S in place of Ge or Si at the interface of CoSi₂(001) on Si₀.₅Ge₀.₅(001)", "method": "The results below are calculated by density functional theory, and not measured. Each follows the name of its functional. The learned potential PET-MAD relaxed 293 starting structures. From its lowest and displacements of the best, r²SCAN in our DFT code (PAW, 500 eV, Gaussian smearing of 0.1 eV) relaxed 25 to 0.02 eV/Å on a shifted 3×3 k-mesh, and gave the listed sites' values on 5×5. The slab has a dipole correction. Its two ends are held, at the distance that PET-MAD's relaxation or else the clean cell gave, unless r²SCAN's stress across it was over 0.3 GPa and so reset that. HSE06, also in our DFT code, ran on the whole cell at r²SCAN's structures. Its value is its difference from r²SCAN on 3×3, added to r²SCAN's. Taking that on 2×2 instead moves the energies and shifts that are given by up to 0.08 eV. For 4 of HSE06's sites our DFT code warned that a state with a gap or unpaired electrons might lie lower, which wasn't pursued. Band edges are the bulk crystal's in the same functional, placed in the cell by the potential at its atoms. For the lower density, only each region's lowest site, and any undistorted rival of a distorted one, were relaxed again by r²SCAN in a wider cell, with spin where they had it and values on 3×3. The meshes leave a change of under about 0.03 eV between the densities unresolved. A site has spin only where a moment is given. Nothing has spin–orbit coupling.", "check_against_measurements": "This method failed its check against measurements: r²SCAN missed 14 segregation and partition energies at silicides and germanides by 0.46 eV (root mean square), against 0.28 eV for guessing zero, though nearly all of those rest on one study each and about half weren't at equilibrium. Its shifts at the lowest site missed 22 measured changes in the effective barrier, mostly at unknown densities of dopant, by 0.26 eV, against 0.29 eV for guessing no change, and had the right sign for only 11 of the 15 that were 0.1 eV or more. No measurement tested the segregation energy from the semiconductor's interior, which site is lowest, the barriers themselves, or any value in HSE06 or at the lower density.", "numerical_checks": "In 24 cases at contacts, r²SCAN single points in VASP came within 0.08 eV of our DFT code's for one segregation energy each and any shift, and a finer k-mesh moved those by up to 0.04 eV. A longer search found no lower site for that energy but for a form of Se in Si that only a dense sheet can take. A slab thinner by a fifth moved four dopants' energies at one contact by up to 0.07 eV from the semiconductor's interior and 0.13 eV from the metal's.", "limits": "This is one ordered interface at 0 K, with one dopant atom in each cell. It has no steps, dislocations, vacancies, clusters or second phases, which can dominate a real sample, and nothing tests whether so much of the dopant would dissolve.", "interface": "Calculated figures here are r²SCAN's, unless another method is named. CoSi₂ (fluorite type, space group Fm-3m, with a = 5.32 Å before straining) is laid with its (001) face on Si₀.₅Ge₀.₅(001), and its [1 0 0] direction along the semiconductor's [1 0 0]. The semiconductor has r²SCAN's own lattice, and the contact is strained to fit it, by +4.4% both along that direction and across it. That leaves it under a mean tension of 6.9 GPa, which a relaxed film lacks. That stress lowers a dopant's energy inside the contact by about 0.21 eV for each 5 Å³ that it adds, and does the opposite for one that shrinks the crystal. The SiGe is an ordered stand-in for the random alloy, in which every atom has two Si and two Ge neighbours. The Si₀.₅Ge₀.₅ ends in a plane of 2 Si and 2 Ge. The next plane has 2 Si, and the one over it 8 Si. At the interface, 2 Si lie off the contact's own sites, and are counted with it. The bonds from the semiconductor to the contact, up to 1.2 times the sum of the covalent radii, are 4 Si–Si of 2.29 to 2.39 Å and 4 Ge–Si of 2.34 to 2.42 Å. The slab has 29 Å of the semiconductor under 14 Å of the contact. The contact's far face is held on the strained crystal's sites, and is bare. Hydrogen closes every bond of the semiconductor's far face. The learned potential PET-MAD searched over where each crystal ends and how the two lie, with single atoms of Co and Si added or removed, and r²SCAN relaxed 10 of its lowest structures. The lowest of those was taken. Short anneals with that potential then found no lower arrangement of the same atoms. The search may have missed a lower structure, and kept only abrupt ones, so any mixing or further reaction of the two crystals is left out. The structure wasn't compared with a measured one.", "definitions": "The segregation energy is that of the cell with S on the lowest site found at the interface, less that with it on the lowest found in one side's interior, both in place of Ge or Si. It is negative where the dopant prefers the interface, which reaches from about 3.9 Å under the boundary to 3.8 Å over it. The boundary is the height at which Si₀.₅Ge₀.₅, below, meets CoSi₂. The energies in sites count from that lowest site at the interface. Every cell is neutral and has one dopant, so in an interior too the dopants form a sheet. Its carriers can pass to the other side, 1 to 2 nm away, so that reference isn't a bulk crystal's at a set Fermi level. The shift is the doped cell's barrier for electrons less the clean cell's, from the electrostatic potential at the deep atoms of each side, so that it includes any band bending in the first 1 to 2 nm. The barrier for holes changes by as much the other way. A barrier lies between the Fermi level and a band edge of bulk Si₀.₅Ge₀.₅, and is negative where the Fermi level is in that band. S was also tried in place of Co or as an interstitial, with DFT only where the potential put that near the lowest. Sites that replace different atoms are compared at the chemical potentials that the crystals Si, Ge and CoSi₂ set.", "warnings": ["In r²SCAN the fit leaves CoSi₂ under a mean tension of 6.9 GPa, which can move a misfitting dopant's energy there by tenths of an eV from a relaxed film's.", "Some of these results are doubtful; see the notes after them."], "dopant_density_in_1e14_per_cm2": 1.62, "segregation_energy_eV": {"from the interior of Si₀.₅Ge₀.₅": {"r2SCAN": -1.56, "HSE06": -1.68}, "from the interior of CoSi₂": {"r2SCAN": -1.03, "HSE06": -0.69}}, "electron_barrier_shift_eV": {"r2SCAN": 0.16, "HSE06": 0.15}, "lowest_site_at_the_interface": {"relaxed_in": "r2SCAN", "place": "the first atomic layer of CoSi₂", "sort": "in place of Si", "height_over_the_boundary_A": 0.6, "neighbours": "2 Si at 2.27 to 2.28 Å", "replaces_atom": 101}, "partition_energy_eV": {"inside CoSi₂ less inside Si₀.₅Ge₀.₅": {"r2SCAN": -0.53, "HSE06": -1.0}}, "barriers_eV": {"r2SCAN": {"clean": {"for electrons": 0.4, "for holes": 0.2}, "doped": {"for electrons": 0.56, "for holes": 0.04}}, "HSE06": {"clean": {"for electrons": 0.59, "for holes": 0.34}, "doped": {"for electrons": 0.74, "for holes": 0.19}}}, "at_a_lower_density_in_r2SCAN": {"dopant_density_in_1e14_per_cm2": 0.81, "segregation_energy_eV": {"from the interior of Si₀.₅Ge₀.₅": -1.85, "from the interior of CoSi₂": -1.02}, "electron_barrier_shift_eV": -0.19, "neighbours_at_the_interface": "2 Si at 2.21 to 2.29 Å and 1 Ge at 2.35 Å"}, "over_all_sorts_of_site_in_r2SCAN": {"lowest_sort": {"at the interface": "in place of Si", "inside Si₀.₅Ge₀.₅": "in place of Ge", "inside CoSi₂": "in place of Co"}, "segregation_energy_eV": {"from the interior of Si₀.₅Ge₀.₅": -1.56, "from the interior of CoSi₂": -0.81}, "electron_barrier_shift_eV": 0.16}, "sites": [{"relaxed_in": "r2SCAN", "place": "the interior of Si₀.₅Ge₀.₅", "sort": "as an interstitial", "height_over_the_boundary_A": -15.8, "neighbours": "2 Si at 2.09 to 2.10 Å", "largest_move_of_another_atom_A": 0.6, "counts_as_the_interface": false, "energy_eV": {"r2SCAN": 1.77}, "raises_the_upper_ends_levels_against_the_lowers_by_eV": {"r2SCAN": -0.18}}, {"relaxed_in": "r2SCAN", "place": "the interior of Si₀.₅Ge₀.₅", "sort": "in place of Ge", "height_over_the_boundary_A": -15.7, "neighbours": "2 Si at 2.30 to 2.31 Å and 2 Ge at 2.68 to 2.70 Å", "replaces_atom": 46, "counts_as_the_interface": false, "energy_eV": {"r2SCAN": 1.56, "HSE06": 1.68}, "raises_the_upper_ends_levels_against_the_lowers_by_eV": {"r2SCAN": 0.43}}, {"relaxed_in": "r2SCAN", "place": "the seventh atomic layer of Si₀.₅Ge₀.₅", "sort": "in place of Ge", "height_over_the_boundary_A": -8.8, "neighbours": "2 Si at 2.31 to 2.32 Å and 2 Ge at 2.67 to 2.70 Å", "replaces_atom": 56, "counts_as_the_interface": false, "energy_eV": {"r2SCAN": 1.52}, "raises_the_upper_ends_levels_against_the_lowers_by_eV": {"r2SCAN": 0.39}}, {"relaxed_in": "r2SCAN", "place": "the third atomic layer of Si₀.₅Ge₀.₅", "sort": "in place of Si", "height_over_the_boundary_A": -3.3, "neighbours": "2 Si at 2.26 to 2.33 Å and 1 Ge at 2.51 Å", "replaces_atom": 79, "largest_move_of_another_atom_A": 0.8, "counts_as_the_interface": true, "energy_eV": {"r2SCAN": 1.17, "HSE06": 1.21}, "electron_barrier_shift_eV": {"r2SCAN": -0.43, "HSE06": -0.6}}, {"relaxed_in": "r2SCAN", "place": "the first atomic layer of Si₀.₅Ge₀.₅", "sort": "in place of Si", "height_over_the_boundary_A": -1.0, "neighbours": "2 Si at 2.22 to 2.33 Å and 1 Ge at 2.40 Å", "replaces_atom": 83, "moved_off_that_site_A": 0.6, "counts_as_the_interface": true, "energy_eV": {"r2SCAN": 0.45}, "electron_barrier_shift_eV": {"r2SCAN": -0.28}}, {"relaxed_in": "r2SCAN", "place": "the first atomic layer of CoSi₂", "sort": "in place of Si", "height_over_the_boundary_A": 0.3, "neighbours": "2 Si at 2.21 to 2.24 Å and 1 Ge at 2.34 Å", "replaces_atom": 101, "counts_as_the_interface": true, "energy_eV": {"r2SCAN": 0.07, "HSE06": 0.09}, "electron_barrier_shift_eV": {"r2SCAN": -0.28, "HSE06": -0.36}}, {"relaxed_in": "r2SCAN", "place": "the first atomic layer of CoSi₂", "sort": "in place of Si", "height_over_the_boundary_A": 0.6, "neighbours": "2 Si at 2.27 to 2.28 Å", "replaces_atom": 101, "counts_as_the_interface": true, "energy_eV": {"r2SCAN": 0.0, "HSE06": 0.0}, "electron_barrier_shift_eV": {"r2SCAN": 0.16, "HSE06": 0.15}}, {"relaxed_in": "r2SCAN", "place": "the second atomic layer of CoSi₂", "sort": "in place of Si", "height_over_the_boundary_A": 1.9, "neighbours": "1 Si at 2.22 Å and 2 Co at 2.25 Å", "replaces_atom": 86, "counts_as_the_interface": true, "energy_eV": {"r2SCAN": 0.26}, "electron_barrier_shift_eV": {"r2SCAN": -0.02}}, {"relaxed_in": "r2SCAN", "place": "the interior of CoSi₂", "sort": "in place of Co", "height_over_the_boundary_A": 8.2, "neighbours": "8 Si at 2.54 to 2.60 Å", "replaces_atom": 131, "counts_as_the_interface": false, "energy_eV": {"r2SCAN": 0.81}}, {"relaxed_in": "r2SCAN", "place": "the interior of CoSi₂", "sort": "in place of Si", "height_over_the_boundary_A": 9.5, "neighbours": "4 Co at 2.25 to 2.27 Å", "replaces_atom": 135, "counts_as_the_interface": false, "energy_eV": {"r2SCAN": 1.03, "HSE06": 0.69}}], "change_in_an_electrons_potential_energy": {"about": "In r²SCAN, with the dopant on that lowest site: the median over the other atoms in slices of 4 Å, against the deep atoms of Si₀.₅Ge₀.₅.", "height_over_the_boundary_A": [-29, -25, -22, -19, -14, -10, -6, -2, 2, 6, 10, 13], "eV": [0.0, 0.0, 0.0, 0.0, 0.0, 0.0, 0.0, -0.01, -0.16, -0.17, -0.16, -0.15]}, "structures": {"about": "Cartesian positions in Å, both relaxed in r²SCAN. The doped one has the lowest site at the interface, and began from PET-MAD's relaxed structure. Atoms count from 1.", "cell": [[5.5488, 5.5488, 0.0], [-5.5488, 5.5488, 0.0], [0.0, 0.0, 58.5218]], "boundary_z": 37.38, "held_atoms": [1, 2, 3, 5, 17, 18, 19, 21, 33, 34, 35, 36, 37, 38, 39, 40, 140, 141, 142, 148, 149, 150, 156, 157, 158, 164, 165, 166], "clean": ["Si -1.168 4.295 7.867", "Ge 1.553 7.168 7.828", "Si -0.082 8.240 9.183", "Si -1.411 6.861 10.554", "Ge -2.792 5.506 9.125", "Ge 1.311 9.671 10.528", "Si 5.502 5.513 11.938", "Si -1.378 9.678 13.321", "Ge -2.764 8.304 11.919", "Ge 1.336 1.368 13.312", "Si -0.050 2.745 14.710", "Si 4.167 6.909 16.096", "Ge 2.784 5.526 14.701", "Ge 1.335 4.140 16.093", "Si -0.050 5.525 17.485", "Ge 2.783 8.302 17.483", "Si -1.167 9.845 7.867", "Ge 1.554 1.619 7.828", "Si -0.081 2.692 9.183", "Si 4.139 6.861 10.554", "Ge 2.757 5.506 9.125", "Ge 1.312 4.122 10.528", "Si -0.046 5.514 11.938", "Si -1.378 4.130 13.321", "Ge 2.785 8.304 11.919", "Ge 1.336 6.917 13.312", "Si -0.050 8.294 14.710", "Si -1.382 6.909 16.096", "Ge -2.765 5.526 14.701", "Ge 1.335 9.689 16.093", "Si 5.499 5.525 17.485", "Ge -2.765 8.302 17.483", "H -0.083 5.286 7.658", "H -1.570 3.881 6.498", "H 1.099 6.715 6.441", "H 2.569 8.284 7.572", "H -1.569 9.432 6.498", "H -0.082 10.836 7.658", "H 2.572 2.734 7.573", "H 1.099 1.168 6.441", "Si -1.381 4.140 18.874", "Ge 1.334 6.916 18.873", "Si -0.050 8.304 20.263", "Si -1.382 6.918 21.651", "Ge -2.766 5.530 20.262", "Ge 1.334 9.693 21.653", "Si 5.498 5.534 23.042", "Si -1.382 9.697 24.431", "Ge -2.765 8.307 23.041", "Ge 1.333 1.373 24.431", "Si -0.049 2.764 25.820", "Si 4.166 6.925 27.204", "Ge 2.780 5.534 25.820", "Ge 1.334 4.151 27.216", "Si -0.056 5.545 28.598", "Ge -2.761 2.760 28.600", "Si -1.381 9.689 18.874", "Ge 1.334 1.367 18.873", "Si -0.050 2.755 20.263", "Si 4.167 6.918 21.652", "Ge 2.783 5.530 20.262", "Ge 1.334 4.145 21.653", "Si -0.051 5.534 23.042", "Si -1.382 4.148 24.431", "Ge 2.784 8.307 23.041", "Ge 1.333 6.922 24.431", "Si -0.049 8.313 25.820", "Si -1.383 6.925 27.204", "Ge -2.768 5.534 25.820", "Ge 1.334 9.699 27.216", "Si 5.493 5.545 28.598", "Ge -2.761 8.309 28.600", "Si -1.382 4.156 29.988", "Ge 1.332 6.929 29.989", "Si -0.039 8.332 31.377", "Si -1.385 6.933 32.724", "Ge -2.782 5.529 31.378", "Ge 1.334 9.704 32.811", "Si 5.463 5.586 34.149", "Si 4.172 4.173 35.545", "Ge -2.724 8.289 34.161", "Ge 1.326 1.393 35.547", "Si 0.040 2.882 36.912", "Ge 2.626 5.392 36.900", "Si -3.279 5.077 39.275", "Si 5.376 5.679 39.401", "Co 1.346 6.929 40.480", "Si 2.763 8.290 41.833", "Si -0.056 8.303 41.805", "Co 1.348 4.157 43.040", "Si 2.729 5.538 44.360", "Si -0.033 5.538 44.366", "Si 0.428 8.790 39.238", "Si -2.690 8.188 39.405", "Co -1.428 4.158 40.479", "Si -0.069 5.572 41.832", "Si -2.796 5.562 41.812", "Co 4.122 6.932 43.100", "Si -0.033 2.777 44.358", "Si 2.729 8.325 44.367", "Si -1.434 6.941 37.823", "Si -1.382 9.705 29.988", "Ge 1.332 1.381 29.989", "Si -0.039 2.783 31.377", "Si -1.385 1.384 32.724", "Ge 2.767 5.529 31.377", "Ge 1.334 4.155 32.811", "Si -0.085 5.586 34.149", "Si -1.376 4.173 35.545", "Ge -2.724 2.740 34.161", "Ge 1.327 6.942 35.547", "Si 0.040 8.430 36.912", "Ge -2.923 5.392 36.900", "Si 2.270 5.076 39.275", "Si -0.173 5.679 39.401", "Co 1.346 1.380 40.480", "Si -2.786 8.290 41.833", "Si -0.056 2.754 41.805", "Co 1.348 9.706 43.040", "Si -2.820 5.538 44.360", "Si 5.515 5.538 44.366", "Si 0.428 3.241 39.238", "Si 2.859 8.188 39.405", "Co 4.121 4.158 40.479", "Si 5.480 5.572 41.832", "Si 2.753 5.562 41.812", "Co -1.427 6.932 43.100", "Si -0.033 8.325 44.358", "Si 2.729 2.776 44.367", "Si 4.115 6.941 37.823", "Co -1.427 4.157 45.639", "Co 1.348 1.383 45.639", "Co 1.348 6.932 45.639", "Co 4.122 4.157 45.639", "Si -0.037 5.542 46.917", "Si -2.815 5.543 46.927", "Co 4.122 6.932 48.193", "Si -0.040 2.770 49.479", "Si 2.735 8.318 49.486", "Co 4.122 4.157 50.751", "Si 5.509 5.544 52.022", "Si 2.734 5.544 52.022", "Si 2.732 2.773 46.917", "Si -0.038 2.771 46.927", "Co 1.347 9.706 48.196", "Si -2.814 5.545 49.479", "Si 5.508 5.545 49.486", "Co 1.347 6.932 50.751", "Si 2.735 8.318 52.022", "Si -0.041 8.318 52.022", "Si 2.732 8.321 46.917", "Si -0.038 8.320 46.927", "Co 1.347 4.157 48.196", "Si 2.735 5.545 49.479", "Si -0.041 5.545 49.486", "Co 1.347 1.383 50.751", "Si 2.735 2.769 52.022", "Si -0.041 2.770 52.022", "Si 5.511 5.542 46.917", "Si 2.733 5.543 46.927", "Co -1.427 6.932 48.193", "Si -0.040 8.319 49.479", "Si 2.735 2.769 49.486", "Co -1.427 4.157 50.751", "Si -0.040 5.544 52.022", "Si -2.815 5.544 52.022"], "doped": ["Si -1.168 4.295 7.919", "Ge 1.553 7.168 7.879", "Si -0.082 8.240 9.234", "Si -1.411 6.860 10.604", "Ge -2.792 5.506 9.176", "Ge 1.311 9.670 10.578", "Si 5.501 5.512 11.987", "Si -1.380 9.677 13.369", "Ge -2.765 8.303 11.968", "Ge 1.335 1.366 13.360", "Si -0.052 2.743 14.757", "Si 4.165 6.906 16.144", "Ge 2.781 5.523 14.749", "Ge 1.332 4.137 16.140", "Si -0.053 5.521 17.531", "Ge 2.780 8.298 17.529", "Si -1.167 9.845 7.919", "Ge 1.554 1.619 7.879", "Si -0.081 2.692 9.234", "Si 4.138 6.861 10.604", "Ge 2.757 5.507 9.176", "Ge 1.312 4.122 10.578", "Si -0.047 5.512 11.987", "Si -1.380 4.128 13.370", "Ge 2.784 8.303 11.968", "Ge 1.335 6.916 13.360", "Si -0.052 8.292 14.757", "Si -1.384 6.906 16.143", "Ge -2.768 5.523 14.749", "Ge 1.332 9.686 16.140", "Si 5.496 5.521 17.532", "Ge -2.769 8.298 17.529", "H -0.083 5.286 7.709", "H -1.570 3.881 6.550", "H 1.099 6.715 6.492", "H 2.569 8.284 7.624", "H -1.569 9.432 6.550", "H -0.082 10.836 7.710", "H 2.572 2.734 7.624", "H 1.099 1.168 6.493", "Si -1.385 4.136 18.920", "Ge 1.331 6.912 18.918", "Si -0.054 8.299 20.308", "Si -1.386 6.913 21.697", "Ge -2.770 5.525 20.307", "Ge 1.330 9.688 21.697", "Si 5.493 5.528 23.084", "Si -1.386 9.691 24.474", "Ge -2.770 8.300 23.087", "Ge 1.328 1.366 24.475", "Si -0.055 2.756 25.863", "Si 4.161 6.918 27.248", "Ge 2.776 5.528 25.863", "Ge 1.328 4.143 27.257", "Si -0.063 5.540 28.635", "Ge -2.765 2.750 28.647", "Si -1.385 9.684 18.920", "Ge 1.331 1.363 18.918", "Si -0.053 2.750 20.308", "Si 4.163 6.913 21.695", "Ge 2.778 5.524 20.307", "Ge 1.330 4.139 21.699", "Si -0.056 5.527 23.087", "Si -1.388 4.140 24.474", "Ge 2.779 8.300 23.084", "Ge 1.330 6.916 24.474", "Si -0.052 8.307 25.863", "Si -1.388 6.917 27.240", "Ge -2.776 5.524 25.863", "Ge 1.328 9.691 27.264", "Si 5.485 5.538 28.645", "Ge -2.766 8.298 28.635", "Si -1.384 4.153 30.029", "Ge 1.322 6.918 30.031", "Si -0.045 8.325 31.418", "Si -1.392 6.926 32.761", "Ge -2.789 5.521 31.418", "Ge 1.327 9.697 32.853", "Si 5.450 5.600 34.170", "Si 4.192 4.163 35.579", "Ge -2.714 8.268 34.224", "Ge 1.344 1.362 35.598", "Si 0.031 2.872 36.928", "Ge 2.643 5.409 36.918", "Si -3.164 5.193 39.240", "Si 5.417 5.650 39.403", "Co 1.315 6.941 40.461", "Si 2.759 8.307 41.827", "Si -0.056 8.305 41.820", "Co 1.353 4.163 43.049", "Si 2.740 5.549 44.358", "Si -0.027 5.539 44.381", "Si 0.330 8.698 39.231", "Si -2.662 8.176 39.431", "Co -1.423 4.200 40.462", "Si -0.062 5.577 41.862", "Si -2.791 5.567 41.821", "Co 4.127 6.938 43.070", "Si -0.034 2.776 44.356", "Si 2.737 8.323 44.364", "S -1.437 6.945 37.971", "Si -1.394 9.692 30.029", "Ge 1.329 1.376 30.029", "Si -0.037 2.784 31.418", "Si -1.392 1.372 32.729", "Ge 2.747 5.506 31.419", "Ge 1.325 4.142 32.886", "Si -0.117 5.582 34.209", "Si -1.418 4.166 35.587", "Ge -2.727 2.706 34.177", "Ge 1.293 6.946 35.589", "Si 0.433 8.810 36.850", "Ge -3.335 4.967 36.822", "Si 2.258 5.065 39.283", "Si -0.186 5.704 39.426", "Co 1.387 1.384 40.462", "Si -2.781 8.295 41.864", "Si -0.045 2.765 41.785", "Co 1.352 9.710 43.046", "Si -2.820 5.538 44.368", "Si 5.513 5.547 44.364", "Si 0.450 3.262 39.245", "Si 2.829 8.234 39.407", "Co 4.130 4.130 40.465", "Si 5.497 5.569 41.827", "Si 2.751 5.563 41.794", "Co -1.423 6.935 43.122", "Si -0.026 8.333 44.368", "Si 2.729 2.782 44.381", "Si 4.119 6.946 37.881", "Co -1.424 4.156 45.640", "Co 1.347 1.385 45.641", "Co 1.355 6.935 45.640", "Co 4.126 4.165 45.641", "Si -0.034 5.545 46.922", "Si -2.815 5.544 46.926", "Co 4.123 6.933 48.196", "Si -0.039 2.771 49.480", "Si 2.736 8.318 49.486", "Co 4.122 4.157 50.751", "Si 5.509 5.544 52.022", "Si 2.734 5.544 52.022", "Si 2.736 2.775 46.922", "Si -0.040 2.770 46.925", "Co 1.349 9.708 48.197", "Si -2.812 5.547 49.479", "Si 5.508 5.546 49.486", "Co 1.347 6.932 50.751", "Si 2.735 8.318 52.022", "Si -0.041 8.318 52.022", "Si 2.738 8.322 46.921", "Si -0.035 8.323 46.926", "Co 1.349 4.159 48.195", "Si 2.736 5.546 49.480", "Si -0.040 5.545 49.485", "Co 1.347 1.383 50.751", "Si 2.735 2.769 52.022", "Si -0.041 2.770 52.022", "Si 5.512 5.548 46.921", "Si 2.738 5.548 46.926", "Co -1.425 6.933 48.192", "Si -0.039 8.320 49.479", "Si 2.735 2.770 49.485", "Co -1.427 4.157 50.751", "Si -0.040 5.544 52.022", "Si -2.815 5.544 52.022"]}, "notes_on_the_results": {"warnings": ["In r²SCAN a site in the first atomic layer of CoSi₂ is only 0.07 eV over the interface's lowest and gives a shift of −0.28 eV, so the shift hangs on which is taken.", "In r²SCAN the Fermi level of the doped cell lies at or past a band edge of Si₀.₅Ge₀.₅. Carriers then limit the shift, which depends on the method's gap and the slab's thickness.", "In r²SCAN the segregation energy from Si₀.₅Ge₀.₅ changes by −0.29 eV at the lower density, so the main value isn't a lone dopant's.", "Inside CoSi₂, r²SCAN puts S 0.22 eV lower in place of Co, so the main value from there isn't counted from its lowest site."]}, "run_times": ["r²SCAN relaxation in our DFT code, 30 runs (166 to 167 atoms): 219 to 838 s each on 16 vCPUs (AMD EPYC, Intel Xeon).", "search of the dopant's sites with the learned potential PET-MAD (166 atoms): 636 s on 16 vCPUs (Intel Xeon).", "r²SCAN single point in our DFT code, 30 runs (2 to 167 atoms): 5 to 860 s each on 16 vCPUs (AMD EPYC).", "r²SCAN relaxation in our DFT code, 7 runs (166 to 332 atoms): 211 to 661 s each on 32 vCPUs (AMD EPYC).", "r²SCAN single point in our DFT code, 6 runs (166 to 332 atoms): 198 to 540 s each on 32 vCPUs (AMD EPYC).", "HSE06 single point in our DFT code, 12 runs (166 atoms): 154 to 565 s each on 32 vCPUs (AMD EPYC).", "HSE06 single point in our DFT code, 2 runs (2 atoms): 6 to 7 s each on 16 vCPUs (AMD EPYC).", "r²SCAN band edges of a bulk crystal in our DFT code, 2 runs (4 atoms): 8 to 9 s each on 16 vCPUs (AMD EPYC).", "HSE06 band edges of a bulk crystal in our DFT code (4 atoms): 20 s on 16 vCPUs (AMD EPYC)."]}